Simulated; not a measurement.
{"formula": "TaO2", "space_group": "P2_1/c", "property": "band gap", "method": {"name": "HSE06, without phonons or spin–orbit coupling, but for the values that name the coupling", "program": "dft"}, "notes": ["The change that spin–orbit coupling makes to the gap is from HSE06 made self-consistent with it.", "Coordinates of k are in the reciprocal axes of the conventional cell."], "values": {"band_gap_eV": 0.94, "gap_type": "indirect", "valence_top_at": "zone-boundary point k = (0.5, 0, 0)", "conduction_bottom_at": "Γ", "least_direct_gap_eV": 1.37, "least_direct_gap_at": "Γ", "band_gap_with_spin_orbit_eV": 0.92, "least_direct_gap_with_spin_orbit_eV": 1.34}, "measured": ["Measured on TaO2 (P42/mnm): band gap 0.3 eV (film, spectroscopic ellipsometry)."], "structure": {"cell": {"a": 5.687, "b": 4.851, "c": 5.69, "beta": 116.92}, "sites": [["Ta", "4e", 0.2314, 0.0211, 0.2188], ["O", "4e", 0.126, 0.7295, 0.4047], ["O", "4e", 0.4053, 0.1982, 0.6078]], "relaxed_in": "r²SCAN", "starting_structure": "a calculated one from the Open Quantum Materials Database"}, "ground_state": {"method": "r²SCAN", "program": "dft", "energy_above_hull_meV_per_atom": 40, "band_gap_eV": 0.28, "band_gap_with_spin_orbit_eV": 0.26, "magnetic_order": "none"}, "notes_on_the_results": {"on_the_method": {"known_error": "In our tests on 27 semiconductors to which it gave under 1 eV, HSE06 missed the measured gap by 0.2 eV on average."}}, "run_times": {"this_property": ["HSE06 single point with band energies, 2 runs (12 atoms): 12 s (36 k-points, bands at 1 k-point) and 28 s (126 k-points, bands at 7 k-points) on 16 vCPUs (AMD EPYC).", "HSE06 single point (12 atoms, 126 k-points): 59 s on 16 vCPUs (AMD EPYC).", "HSE06+SOC single point with band energies (12 atoms, 36 k-points, bands at 1 k-point): 82 s on 16 vCPUs (AMD EPYC).", "Together these used 48 vCPU-minutes."]}}